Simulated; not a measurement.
{"material": "amorphous Ge₅₀As₁₆Se₃₄", "family": "selector and phase-change alloys", "design": {"base": "Ge", "second": "Se", "second_percent": 34, "third": "As", "third_percent": 16, "fourth": null, "fourth_percent": 0}, "nominal_atomic_percent": {"As": 16.0, "Ge": 50.0, "Se": 34.0}, "method": "A learned potential (a NEP) cooled 6 melts of about 100 atoms (starting temperature 1200 K) at 0.7 K/ps, under 0.3 GPa, and another, PET-MAD, annealed them. r²SCAN+rVV10 then relaxed each glass's atoms and volume at 0 K. The melts were cooled under a load, which was chosen to bring six trial glasses near their measured densities. So fast a quench leaves more disorder than a real glass has, and the composition may really crystallise or unmix. The cells were relaxed in r²SCAN+rVV10 at one k-point, without spin, first by VASP and then more tightly by our DFT code, which moved a cell's atoms by up to 0.66 Å. The density, the neighbours, the spectrum and HSE06's levels are our DFT code's, of the cells as it left them. The moduli, the formation energy and any dielectric constant are VASP's, of the cells as VASP had left them. A cell counts as relaxed if no force is over 0.15 eV/Å. A learned potential proposes how the ions follow a strain or a field, and directions in which it slides are pinned. That can leave one cell's modulus a fifth too high. The moduli are Voigt's averages, an upper bound. Neighbours are counted within 0.4 Å of the sum of their covalent radii but not across four-membered rings, and their means are over the atoms. The mean bond length averages each kind of bond's median. The formation energy is from the elements' crystals and molecules, whose runs had their own cutoff and k-meshes, with no correction. The electrons' responses are plain r²SCAN's. The spectrum is our DFT code's, of independent electrons on a 2×2×2 mesh, with the empty bands raised by HSE06's shift. Tauc's line is fitted where α is 100,000 to 400,000 per cm. The index is at 1550 nm, from that spectrum alone. The index leaves out the defects' absorption, below the Tauc gap or under 0.25 eV in r²SCAN. A nearly gapless cell's index can be a fifth from the others'. The gap between a cell's HSE06 levels is left out where its gap at Γ in r²SCAN+rVV10 is under 0.25 eV, as such a cell may have a lower state with spin. In plain r²SCAN the mean gap of the cells whose HSE06 gaps are given is 0.45 eV at Γ, but 0.15 eV on the spectrum's mesh, so a gap at Γ can overstate a cell's band gap.", "check_against_measurements": {"summary": "Against measurements on chalcogenide films and glasses, this method's mean error, and its root-mean-square error in a change, were: density 3% low and 4% (32 cases, and 1 with no value); Young's modulus 14% low and 20% (32 cases); index 7% high and 11% (18 cases); dielectric constant κ 4% high and 24% (8 cases, and 2 with no value); Tauc gap 22% low and 29% (27 cases). Over amorphous materials of all sorts, they were 1% high and 2% for 50 bond lengths, and 1% high and 13% for 53 coordination numbers. Between like materials the Tauc gap did no better than predicting no change. There were too few cases to judge dielectric constant κ. No formation energy or thermal conductivity was compared. The check didn't have our DFT code's relaxation, spectra and levels, so the errors with those are untested.", "properties": {"density": {"bar": "met", "least_change_taken_as_resolved": "10%"}, "Young's modulus": {"bar": "missed, with an error in a change of 20%, against a bar of 13% and 44% for predicting no change", "least_change_taken_as_resolved": "22%"}, "refractive index": {"bar": "missed, with an error in a change of 11%, against a bar of 3.5% and 22% for predicting no change", "least_change_taken_as_resolved": "13%"}, "mean bond length": {"bar": "missed, with an error in a change of 2.7% among films, against a bar of 2% and 22% for predicting no change", "least_change_taken_as_resolved": "4%"}, "mean coordination number": {"bar": "missed, with an error in a change of 13% (15% among films), against a bar of 10% and 69% for predicting no change", "least_change_taken_as_resolved": "17%"}}, "failed": {"Tauc gap, between like materials": "an error in a change of 29%, against a bar of 9% and 24% for predicting no change"}}, "density_g_per_cm3": {"mean": 4.909, "standard_error": 0.026, "cells": 6}, "youngs_modulus_gpa": null, "refractive_index": null, "tauc_gap_ev": {"mean": 0.532, "standard_error": 0.068, "cells": 6}, "mean_coordination": {"mean": 3.173, "standard_error": 0.011, "cells": 6}, "mean_bond_length_angstrom": {"mean": 2.473, "standard_error": 0.008, "cells": 6}, "formation_energy_ev_per_atom": {"mean": -0.031, "standard_error": 0.006, "cells": 6}, "reuss_lower_bound_on_youngs_modulus_gpa": null, "neighbours": {"As": {"As": {"number": 0.667, "median_distance_angstrom": 2.472}, "Ge": {"number": 2.458, "median_distance_angstrom": 2.488}, "Se": {"number": 0.073, "median_distance_angstrom": 2.426}}, "Ge": {"As": {"number": 0.787, "median_distance_angstrom": 2.488}, "Ge": {"number": 1.467, "median_distance_angstrom": 2.524}, "Se": {"number": 1.523, "median_distance_angstrom": 2.442}}, "Se": {"As": {"number": 0.034, "median_distance_angstrom": 2.426}, "Ge": {"number": 2.24, "median_distance_angstrom": 2.442}}}, "spectrum": {"note": "Near and below the gap it includes the defect states that so fast a quench leaves. There one cell's transition can dominate, and so coarse a mesh can exaggerate it. Points that those lowest transitions dominate are left out.", "photon_energy_ev": [1.0, 1.5, 2.0, 2.5, 3.0, 3.5], "epsilon_2": [5.914, 7.088, 9.101, 10.755, 11.893, 13.164]}, "each_cells_hse06_gap_between_levels_at_gamma_ev": [0.557, 0.632, 0.789, null, 0.577, 0.776], "hse06_shift_of_the_spectrum_ev": 0.294, "each_cells_refractive_index": [null, null, null, 4.218, 3.591, 3.676], "notes_on_the_results": {"why_null": "Values of refractive_index and each_cells_refractive_index that aren't known to be sound are left out. Values of youngs_modulus_gpa and reuss_lower_bound_on_youngs_modulus_gpa that aren't known to be sound are left out.", "remarks": ["Cell 1 gave no response to a field. As VASP had left it, its gap in r²SCAN is under 0.25 eV on the spectrum's finer mesh, which is too narrow for a finite field, and its response is left out.", "Cell 2 gave no response to a field. As VASP had left it, its gap in r²SCAN is under 0.25 eV on the spectrum's finer mesh, which is too narrow for a finite field, and its response is left out.", "Cell 3 gave no response to a field. As VASP had left it, its gap in r²SCAN is under 0.25 eV on the spectrum's finer mesh, which is too narrow for a finite field, and its response is left out.", "Cell 4 gave no response to a field. As VASP had left it, its gap in r²SCAN is under 0.25 eV, which is too narrow for a finite field.", "HSE06's highest filled and lowest empty levels at Γ may be a defect's.", "HSE06's shift is how much further apart it puts the six levels on each side of the gap, on average, than r²SCAN does.", "Tauc's line is fitted to the cells' mean r²SCAN spectrum of independent electrons, raised by HSE06's shift, where α is 100,000 to 400,000 cm⁻¹.", "The cells that have a spectrum have a mean density of 4.909 g/cm³."]}, "run_times": ["melt and quench on a learned NEP in LAMMPS, and an anneal on PET-MAD-S 1.6, 6 runs (100 atoms): 920 to 1,567 s each on 4 vCPUs (AMD EPYC).", "r²SCAN+rVV10 relaxation in our DFT code, 6 runs (100 atoms): 76 to 281 s each on 8 vCPUs (AMD EPYC, Intel Xeon).", "r²SCAN optical spectrum and HSE06 levels in our DFT code, 6 runs (100 atoms): 112 to 224 s each on 16 vCPUs (AMD EPYC)."]}